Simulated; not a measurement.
{"formula": "CdGa4As4Se", "space_group": "R3m", "property": "point defect", "of": {"defect": "Cd vacancy"}, "method": {"name": "r²SCAN supercell at one k-point, searched from several starting structures in PBEsol, corrected for its size, and set against HSE06's band edges", "program": "VASP 6.6.1, with our DFT code for the band edges and the permittivity, and pydefect 0.10.1 for the correction", "known_error": "This sort of defect wasn't checked systematically, but donors' levels deeper than 0.1 eV were 0.4 eV from measured ones on average, and anion vacancies' 0.6 eV, and localised holes were up to 0.8 eV too deep; formation energies were 0.5 eV off for Schottky and Frenkel pairs, nearly all in halides, and a like calculation of neutral oxygen vacancies was 0.8 eV off."}, "notes": ["Charges from +2 to −2 were calculated, in a supercell of 70 atoms whose images lie 10.7 Å apart. There, at one mean-value k-point, away from Γ, VASP relaxed 22 defect structures with PBEsol, and then, with r²SCAN, the best at each charge that the defect held. A relaxation stops, often at its first step in the second functional, once it is predicted to gain under 4 meV more in the first or 8 meV in the second, and that gain is counted. One that runs out of steps may have up to 50 meV left. The size correction (after Kumagai and Oba) uses a static permittivity of 13.3 to 13.4 by axis.", "At a charge of 0 or above, the vacancy's holes can bond the anions around it in many ways. So further starting structures brought those anions together, or moved one towards the empty site. The most promising new structures, if any, were also relaxed in r²SCAN, and count where it finds them clearly lower. A still lower one isn't ruled out."], "caution": "Some of these results are doubtful; see the notes after them.", "structure": {"cell": {"a": 4.042, "c": 50.452}, "sites": [["Cd", "3a", 0, 0, 0], ["Ga", "3a", 0, 0, 0.1964], ["Ga", "3a", 0, 0, 0.4004], ["Ga", "3a", 0, 0, 0.5941], ["Ga", "3a", 0, 0, 0.7984], ["As", "3a", 0, 0, 0.0513], ["As", "3a", 0, 0, 0.2453], ["As", "3a", 0, 0, 0.4493], ["As", "3a", 0, 0, 0.8473], ["Se", "3a", 0, 0, 0.6422]], "relaxed_in": "r²SCAN", "starting_structure": "a calculated one from the Materials Project"}, "values": {"host_band_gap_eV": 1.11, "stable_charges": [0, -1, -2], "further_charges_may_be_stable": true, "transition_levels": [{"charges": "0/-1", "above_valence_band_eV": null, "below_conduction_band_eV": null}, {"charges": "-1/-2", "above_valence_band_eV": 0.46, "below_conduction_band_eV": 0.65, "kind": "hole localised at the defect"}], "formation_energy_with_fermi_level_at_valence_band_top_eV": {"0": null, "-1": 1.54, "-2": 2.0}, "formation_energy_with_fermi_level_in_mid_gap_eV": 0.89, "growth_for_these_energies": {"favours_the_defect": "most", "chemical_potentials_from_elements_at_0_K_eV": {"Cd": -0.89}, "in_equilibrium_with": ["the phases into which the crystal would decompose, in its place", "elemental As", "solid GaAs from the Materials Project", "solid CdSe from the Materials Project", "solid CdGa₂Se₄ from the Materials Project"]}, "opposite_growth": {"chemical_potentials_from_elements_at_0_K_eV": {"Cd": 0.0}, "in_equilibrium_with": ["the phases into which the crystal would decompose, in its place", "elemental Cd"], "adds_to_formation_energy_eV": 0.89}, "unpaired_electrons": {"-1": 1, "-2": 0}}, "ground_state": {"method": "r²SCAN", "program": "our DFT code", "energy_above_hull_meV_per_atom": 24, "magnetic_order": "none"}, "notes_on_the_results": {"notes": ["Aligned by the mean electrostatic potential, HSE06's valence-band top lies 0.16 eV below r²SCAN's, and its conduction-band bottom 0.22 eV above r²SCAN's, whose gap is 0.73 eV with the supercell's settings. Unless it is said below, a deep level stays put while those edges move, so its depth changes by that edge's shift.", "The level (0/−1) isn't given: a further hole may well be held like the one before it, but this method can't show how deeply. At the level (−1/−2) the hole is localised on a single As (one with 3 Ga neighbours). Its energy is taken from the orbital that it empties, in the distorted cell with that orbital filled, since r²SCAN would spread it out, and moves with the valence-band top from r²SCAN to HSE06. In our tests holes that spread this far over their neighbours came out 0.2 to 0.3 eV too deep in a cell of the usual size. It isn't known whether the defect can turn positive.", "At a charge of −2, its nearest As (at first 2.59 Å away) moves about 0.25 Å inwards, and its 3 nearest Se (at first 2.64 Å away) move about 0.3 Å inwards. At a charge of −1 the defect has the localised hole. 54% of its orbital is on one As. The As's 3 bonds to Ga, of 2.45 Å, lengthen by 0.02 Å. The As moves 0.38 Å relative to those neighbours.", "These energies put the crystal 24 meV per atom above its competing phases of other formulas, which is within the functional's error, so it is taken as level with them, which narrows the chemical potentials' range or fixes them.", "The following capture's numbers are only for information, and aren't settled, since the carrier is loosely trapped, and in GaN such a one's emission came out 0.8 eV too low. At a charge of −1 the defect can capture an electron from the conduction-band bottom, which frees 0.65 eV. The atoms then move, by 4.6 amu^½ Å in mass-weighted distance, and give 0.41 eV to phonons, so the emission peaks at 0.24 eV. By the forces that set off that motion, the phonons' mean energy is 15 meV, and so the Huang–Rhys factor is 27. That makes the band 0.19 eV wide at half its height in the cold, and 0.35 eV at 300 K. The two states' parabolas cross 0.03 eV up, which is the classical barrier to capture without light. Any error in HSE06's gap passes into these energies.", "These further numbers aren't settled. A state at a charge of 0 isn't counted, since this method can't put a further, loosely held hole on the same footing as the trapped first one. If it is counted, then by r²SCAN's own states, at +2, +1, 0, −1 and −2, without the trapped one, (0/−1) lies 0.01 eV inside the valence band. A carrier in a wide orbital is counted from its band edge there, and moves with it from r²SCAN to HSE06. The energy of so spread a hole depends on the cell. At its one k-point, the perfect crystal's highest filled level lies 0.19 eV below the valence-band top.", "These numbers aren't settled, and are only for information. With the Fermi level at the valence-band top, the formation energy came out at 1.51 eV or less at a charge of 0. A bound isn't a run's energy, but that of the next charge with a weakly bound carrier added.", "With the Fermi level less than 0.11 eV below the conduction-band bottom its energy is below zero, so it would form until it had pushed the Fermi level back.", "The remaining notes are on the crystal's structure and ground state.", "At its size, the gap in r²SCAN is typically 20 to 40% too narrow, by our tests, and can be under half the real one."]}, "run_times": {"this_property": ["Our DFT code, r²SCAN single point (10 atoms, 49 k-points): 10 s on 4 vCPUs (AMD EPYC).", "Our DFT code, HSE06 single point with band energies (10 atoms, 100 k-points, bands at 1 k-point): 60 min on 16 vCPUs (AMD EPYC).", "Our DFT code, r²SCAN single point with band energies (10 atoms, 100 k-points, bands at 4 k-points): 12 s on 4 vCPUs (AMD EPYC).", "Our DFT code, r²SCAN DFPT Γ-point phonons, permittivity and Born charges with their ground state (10 atoms, 196 k-points, further k-points of its own for the field's response): 2.5 min on 16 vCPUs (AMD EPYC).", "pydefect, finite-size charge corrections, 23 runs: 2 to 4 s each on 4 vCPUs (AMD EPYC), summing to 52 s.", "Its runs, timed or not, include those on the perfect crystal, and any on an element, but not those behind its hull of competing phases."]}}